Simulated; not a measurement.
{"formula": "BaAg2GeTeS3", "space_group": "P1", "property": "effective masses", "method": {"name": "r²SCAN+rVV10 without spin–orbit coupling or phonons, as the bare bands' conductivity masses, averaged over each edge's carriers at 300 K", "program": "The DFT code and BoltzTraP2 26.3.1"}, "notes": ["A carrier's mass is the harmonic mean over directions.", "The distance to the next band is the least at one k-point, among the states within 0.1 eV of the edge.", "Coordinates of k are in the reciprocal axes of the conventional cell.", "The remaining notes are on the crystal's structure and ground state.", "r²SCAN+rVV10 puts Cu's and Ag's filled d levels too high, so such a compound's gap is typically 0.6 to 1.1 eV too narrow, and can close."], "caution": "Some of these results are doubtful; see the notes after them.", "structure": {"cell": {"a": 6.277, "b": 6.355, "c": 6.509, "alpha": 112.88, "beta": 114.03, "gamma": 98.78}, "sites": [["Ag", "1a", 0, 0, 0], ["Ag", "1a", 0.4074, 0.3532, 0.0298], ["Ba", "1a", 0.2233, 0.6607, 0.5462], ["Ge", "1a", 0.6632, 0.1142, 0.4728], ["Te", "1a", 0.0145, 0.497, 0.9019], ["S", "1a", 0.3162, 0.1445, 0.4726], ["S", "1a", 0.6607, 0.1095, 0.1278], ["S", "1a", 0.7252, 0.79, 0.5029]], "relaxed_in": "r²SCAN+rVV10", "starting_structure": "a calculated one from the Open Quantum Materials Database"}, "values": {"electron_mass_mₑ": 0.53, "electron_masses_by_direction_mₑ": {"at 15° from [11−1]": 0.42, "at 19° from the normal to the ab plane": 0.56, "at 15° from [1−10]": 0.68}, "electron_density_of_states_mass_mₑ": 0.53, "effective_density_of_conduction_states_at_300_K_per_cm3": 9.6e+18, "conduction_bottom_at": "zone-boundary point k = (0.5, 0.5, −0.5)", "distance_to_the_next_conduction_band_eV": 1.73, "hole_mass_mₑ": 0.47, "hole_masses_by_direction_mₑ": {"at 17° from the normal to the ab plane": 0.32, "at 14° from b": 0.47, "at 13° from [10−1]": 0.97}, "hole_density_of_states_mass_mₑ": 0.51, "effective_density_of_valence_states_at_300_K_per_cm3": 9.2e+18, "valence_top_at": "zone-boundary point k = (0.5, 0.5, −0.5)", "distance_to_the_next_valence_band_eV": 1.32}, "ground_state": {"method": "r²SCAN+rVV10", "program": "dft", "energy_above_hull_meV_per_atom": 50, "magnetic_order": "none"}, "notes_on_the_results": {"notes": ["The gap of these bands, 0.73 eV, is well under HSE06's with spin–orbit coupling, 1.30, so their edges may be other states than the real ones, or have other shapes."], "on_the_method": {"known_error": "These bands' gap is far from HSE06's, which our tests don't cover, and a light band's mass can then be off by a factor of two or more."}}, "run_times": {"this_property": ["r²SCAN+rVV10 single point with band energies, 5 runs (8 atoms, 5×5×5 k-mesh): from 16 s (bands at 263 k-points) to 24 s (bands at 259 k-points) on 16 vCPUs (AMD EPYC), summing to 96 s.", "BoltzTraP2, band interpolation and Boltzmann transport (8 atoms, 2 bands, 646 irreducible k-points): 8 s on 4 vCPUs (Intel Xeon).", "Together these used 26 vCPU-minutes."]}}